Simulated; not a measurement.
{"formula": "Ca6In3Al", "space_group": "P2_1/m", "property": "electric field gradients and quadrupole couplings", "method": {"name": "r²SCAN", "program": "dft", "known_error": "In our tests on 74 crystals, 83 quadrupole couplings of various elements lay typically 10% from the measured ones, and within 25% four times in five, though small ones can be far off."}, "notes": ["The gradients are for atoms at rest. Vzz is the tensor's principal value of largest size. A coupling is the size of eQVzz/h, for the isotope's tabulated quadrupole moment Q (Stone, IAEA, INDC(NDS)-0833, 2021). A site's number counts its element's sites in the structure's order.", "Spin–orbit coupling is left out, which can move the gradients at and beside In. In our tests it moved some heavy elements' by next to nothing, and Bi's in Bi₂Se₃ by over half."], "caution": "Some of these results are doubtful; see the notes after them.", "structure": {"cell": {"a": 9.435, "b": 5.481, "c": 12.213, "beta": 110.48}, "sites": [["Ca", "2e", 0.0242, 0.25, 0.4163], ["Ca", "2e", 0.2641, 0.25, 0.0013], ["Ca", "2e", 0.362, 0.25, 0.3328], ["Ca", "2e", 0.3937, 0.25, 0.627], ["Ca", "2e", 0.6503, 0.25, 0.1809], ["Ca", "2e", 0.8453, 0.25, 0.8336], ["In", "2e", 0.1066, 0.25, 0.7191], ["In", "2e", 0.7326, 0.25, 0.533], ["In", "2e", 0.9618, 0.25, 0.1262], ["Al", "2e", 0.5522, 0.25, 0.8928]], "relaxed_in": "r²SCAN", "starting_structure": "a calculated one from the Alexandria database"}, "values": {"sites": {"Ca1": {"Vzz_1e21_V_per_m2": -0.27, "asymmetry": 0.65, "isotope": "43Ca", "quadrupole_coupling_size_MHz": 0.266, "highest_NQR_line_MHz": 0.055}, "Ca2": {"Vzz_1e21_V_per_m2": 0.82, "asymmetry": 0.87, "isotope": "43Ca", "quadrupole_coupling_size_MHz": 0.811, "highest_NQR_line_MHz": 0.16}, "Ca3": {"Vzz_1e21_V_per_m2": 0.87, "asymmetry": 0.76, "isotope": "43Ca", "quadrupole_coupling_size_MHz": 0.858, "highest_NQR_line_MHz": 0.173}, "Ca4": {"Vzz_1e21_V_per_m2": -0.78, "asymmetry": 0.72, "isotope": "43Ca", "quadrupole_coupling_size_MHz": 0.772, "highest_NQR_line_MHz": 0.157}, "Ca5": {"Vzz_1e21_V_per_m2": 0.97, "asymmetry": 0.16, "isotope": "43Ca", "quadrupole_coupling_size_MHz": 0.958, "highest_NQR_line_MHz": 0.205}, "Ca6": {"Vzz_1e21_V_per_m2": -1.56, "asymmetry": 0.57, "isotope": "43Ca", "quadrupole_coupling_size_MHz": 1.54, "highest_NQR_line_MHz": 0.319}, "In1": {"Vzz_1e21_V_per_m2": -5.31, "asymmetry": 0.5, "isotope": "115In", "quadrupole_coupling_size_MHz": 99.1, "highest_NQR_line_MHz": 16.2}, "In2": {"Vzz_1e21_V_per_m2": -10.4, "asymmetry": 0.89, "isotope": "115In", "quadrupole_coupling_size_MHz": 195, "highest_NQR_line_MHz": 30.3}, "In3": {"Vzz_1e21_V_per_m2": -5.13, "asymmetry": 0.36, "isotope": "115In", "quadrupole_coupling_size_MHz": 95.7, "highest_NQR_line_MHz": 15.8}, "Al": {"Vzz_1e21_V_per_m2": 1.91, "asymmetry": 0.6, "Vzz_axis": "at 37° to its shortest bond (to Ca)", "isotope": "27Al", "quadrupole_coupling_size_MHz": 6.76, "highest_NQR_line_MHz": 1.91}}}, "ground_state": {"method": "r²SCAN", "program": "dft", "energy_above_hull_meV_per_atom": 52, "magnetic_order": "none"}, "notes_on_the_results": {"notes": ["By Löwdin's projections, Al's p orbital along the axis of Vzz holds 0.74 electrons, and the two across it 0.96 each on average. These counts move charge from anions to cations, so they compare only between sites with like neighbours, and to about 0.03 electron. In our tests such counts followed large changes of a gradient, but not always those of about 10%.", "At Ca1, Ca2, Ca3, Ca4, Ca5, Ca6, In1, In2 and In3, a coarser mesh of k-points may change the gradient by up to a quarter, or by 0.04 × 10²¹ V/m² where it is small.", "Where the asymmetry is near 1, Vzz's sign and axis say little."]}, "run_times": {"this_property": ["r²SCAN single point with electric field gradients, 2 runs (20 atoms): 12 s (144 k-points) and 57 s (320 k-points) on 16 vCPUs.", "r²SCAN single point (20 atoms, 144 k-points): 23 s on 16 vCPUs (AMD EPYC).", "Together these used 25 vCPU-minutes."]}}